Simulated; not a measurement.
{"formula": "YPuCl6", "space_group": "C2", "property": "band gap", "method": {"name": "HSE06, without phonons or spin–orbit coupling", "program": "dft", "known_error": "We have no test on such magnets, and in our tests on four magnetic dioxides of actinides HSE06 missed the measured gap by 0.3 eV on average."}, "notes": ["The least direct gap is taken within one spin.", "HSE06's band edges were sought on its k-mesh, at points where the ground state's bands lie at or near their edges, and where its own levels pointed to a narrower gap. So a place that symmetry doesn't fix is usually taken from those bands, and is only rough.", "Spin–orbit coupling, which is left out, splits a partly filled f shell, and may change this gap markedly.", "Coordinates of k are in the reciprocal axes of the conventional cell.", "The remaining notes are on the crystal's structure and ground state.", "A partly filled 5f shell has several states in r²SCAN, and a calculation can end in one that is up to 0.1 eV per atom above the lowest, with another gap and another ranking of the magnetic orders.", "r²SCAN puts the filled 5f levels of plutonium too high and the empty ones too low, so the real gap may be much wider than r²SCAN's, as it was by 1.5 to 2 eV in our tests of three dioxides.", "r²SCAN+rVV10 can choose the wrong magnetic order, or give one to a crystal that really has none."], "caution": "The crystal's structure or ground state is in some doubt; see the notes after the results.", "values": {"band_gap_eV": 3.56, "gap_type": "indirect", "valence_top_at": "Γ", "conduction_bottom_at": "near k = (0.66, 0, −0.21)", "least_direct_gap_eV": 3.62, "least_direct_gap_at": "near k = (0.67, 0, −0.25)", "band_gap_with_spin_orbit_eV": null}, "structure": {"cell": {"a": 6.978, "b": 12.178, "c": 6.255, "beta": 111.86}, "sites": [["Y", "2a", 0, 0, 0], ["Pu", "2a", 0, 0.3317, 0], ["Cl", "4c", 0.2207, 0.1604, 0.2575], ["Cl", "4c", 0.2377, 0.9927, 0.7564], ["Cl", "4c", 0.2482, 0.3446, 0.7524]], "relaxed_in": "r²SCAN+rVV10", "starting_structure": "a calculated one from the Open Quantum Materials Database"}, "ground_state": {"method": "r²SCAN+rVV10", "program": "dft", "energy_above_hull_meV_per_atom": 66, "band_gap_eV": 1.13, "band_gap_with_spin_orbit_eV": 0.92, "magnetic_order": "ferromagnetic", "kind_of_order_is_decided_in_this_method": false}, "notes_on_the_results": {"notes": ["Both edges belong to the majority spin.", "HSE06 with spin–orbit coupling isn't set up here for magnets. The change that the coupling makes in r²SCAN+rVV10 would leave a gap of 3.35 eV, but what it does to this partly filled shell there needn't hold in HSE06.", "The remaining notes are on the crystal's structure and ground state.", "The ground state's moments on plutonium are the spins alone, without the orbital moments that spin–orbit coupling brings. The real moments on plutonium, and their order, may be quite different, or they may vanish.", "The magnetic order is undecided, since the lowest states are too close to rank with confidence."]}, "run_times": {"this_property": ["HSE06 single point with band energies, 2 runs (8 atoms, 36 k-points, bands at 8 k-points, spin-polarised): 6.1 to 7.3 min each on 16 vCPUs (Intel Xeon).", "PBEsol+U single point, 2 runs (8 atoms, 12 k-points, spin-polarised): 10 to 16 s each on 4 vCPUs (Intel Xeon).", "PBEsol+U search for the lowest filling of the orbitals (8 atoms, 12 k-points, spin-polarised, light settings): 51 s on 4 vCPUs (Intel Xeon).", "Together these used 3.7 vCPU-hours."]}}